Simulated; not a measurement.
{"formula": "Mg3PtZn", "space_group": "Pmmn", "property": "optical response and colour of a metal", "method": {"name": "r²SCAN", "program": "dft", "known_error": "In our tests on 21 metals, its reflectance near 633 nm missed the measured one by 4 percentage points in the median, but by 19 to 28 in copper, TiN and AuAl₂, and in an earlier test by 38 in VN."}, "notes": ["The spectrum is that of independent particles, without local fields or spin–orbit coupling. The free electrons' damping isn't calculated, but taken as 0.1 eV. The transitions between bands are smeared by 0.1 eV, and their lifetimes, which would smooth peaks and dips, are left out.", "A reflectance is a flat surface's at normal incidence, and the colour is that of its mirror reflection in daylight. They and ε are means over polarisations. The film is free-standing and has that mean ε, and the sunlight is AM1.5G. The sphere is far smaller than the wavelength, and a value for a range is a mean over photon energy.", "The lowest plasmon is taken as the first energy at which ε₁ rises through zero with an ε₂ under 2, or under 5 if that zero is sharp. The strongest peak of energy loss can lie far higher. Over 8 eV ε₁ often grazes zero, so the plasmon can be many eV wide, and another zero could have counted. Its energy hasn't been tested against measurement."], "structure": {"origin_choice": 2, "cell": {"a": 4.37, "b": 7.66, "c": 5.5}, "sites": [["Mg", "2a", 0.25, 0.25, 0.242], ["Mg", "4e", 0.25, 0.0564, 0.72], ["Pt", "2b", 0.25, 0.75, 0.4913], ["Zn", "2b", 0.25, 0.75, 0.0361]], "relaxed_in": "r²SCAN", "starting_structure": "a calculated one from the Alexandria database"}, "values": {"unscreened_plasma_energy_of_free_electrons_eV": 6.65, "least_unscreened_plasma_energy_over_polarisations_eV": 6.28, "polarisation_of_plasmon_and_onset": "none, as they are those of the mean ε", "lowest_plasmon_eV": 11.4, "interband_onset_eV": null, "reflectance_percent": {"450 nm": 69, "550 nm": 77, "633 nm": 77, "650 nm": 76}, "permittivity_at_633_nm": {"ε1": -18, "ε2": 14}, "interband_ε2": {"0.5 eV": 71, "0.75 eV": 35, "1 eV": 33, "1.25 eV": 26, "1.5 eV": 23, "2 eV": 13, "3 eV": 6.7, "5 eV": 3.2}, "plasmonic_quality_−ε1/ε2_at_633_nm": 1.3, "colour_CIELAB": {"L*": 90, "a*": -1, "b*": 6, "C*": 7}, "sunlight_absorbed_by_an_opaque_piece_percent": 23, "daylight_through_a_10_nm_film_percent": 31, "width_of_hyperbolic_range_eV": 0.0, "absorption_of_a_small_sphere_in_water_um2_per_um3": {"400 to 700 nm": 20, "700 to 1350 nm": 3.2}, "mean_interband_ε2_from_800_to_2500_nm": 34}, "ground_state": {"method": "r²SCAN", "program": "dft", "energy_above_hull_meV_per_atom": 70, "magnetic_order": "none"}, "notes_on_the_results": {"notes": ["The free electrons' plasma energy is 6.65 eV (7.0 along a, 6.3 along b and 6.7 along c). With the transitions between bands, the lowest plasmon lies at 11.40 eV, where the mean ε₁ rises through zero and ε₂, with the free electrons' part, is 0.98.", "The mean ε₂ of the transitions between bands is already over 1 at 0.3 eV, the lowest energy that is looked at, so no onset is given. A clear window, in which it stays under 1 just above the plasmon, is looked for only where the plasmon lies under 5 eV.", "At 633 nm, by axis, ε is −20 + 10i along a, −11 + 18i along b and −24 + 15i along c. Depending on the polarisation, it reflects 83% along a, 66% along b and 82% along c, a contrast of 17 points.", "The absorption of a small sphere of it in water has no strong, clear peak between 0.5 and 5 eV, but rises to 154 μm² per μm³ by 5 eV. The sphere's plasmon needs ε₁ near −3.5 and a small ε₂."]}, "run_times": {"this_property": ["r²SCAN single point with independent-particle optics (10 atoms, 336 k-points, 168-point k-mesh for the optics, 126 bands, k·p interpolation between the k-points): 2.0 min on 4 vCPUs (AMD EPYC)."]}}